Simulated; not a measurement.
{"formula": "IrCuSn4", "space_group": "I4_1/amd", "property": "Bader charges", "method": {"name": "r²SCAN, with Bader's analysis of the density", "program": "our DFT code", "known_error": "In our tests on over 100 crystals, our DFT code's and VASP's mean charges of an element differed by 0.01 e in the median, and by about 0.3 e at most, in perchlorates, where our DFT code's match a calculation with all the electrons."}, "notes": ["A Bader charge is not an oxidation state: in a salt it's usually smaller, and in an alloy it also counts how the atoms share the space.", "Our own script averages the atoms' charges, and gives any maximum of the density on a bond between two like atoms of a non-metal or metalloid to those atoms.", "Electrons between the atoms, as in an electride, count as an atom's unless the density has a maximum there.", "The values leave out spin–orbit coupling.", "The remaining notes are on the crystal's structure and ground state.", "r²SCAN puts grey tin, the reference for Sn, about 0.1 eV per atom too far below white tin, the metal (against the real difference in Mehl et al., arXiv:2010.07168). So a metal's formation energy can be about 0.1 eV too high for each Sn atom, as our fit to measured intermetallics also finds, with a wide scatter. That changes its energy above the hull only where elemental Sn is a competing phase."], "values": {"mean_charges_e": {"Ir": -1.28, "Cu": -0.4, "Sn": 0.42}, "mean_basin_volumes_Å3": {"Ir": 24.2, "Cu": 16.0, "Sn": 22.5}}, "structure": {"origin_choice": 2, "cell": {"a": 6.368, "c": 12.831}, "sites": [["Ir", "4a", 0, 0.75, 0.125], ["Cu", "4b", 0, 0.25, 0.375], ["Sn", "16f", 0.2513, 0, 0]], "relaxed_in": "r²SCAN", "starting_structure": "a calculated one from the Alexandria database"}, "ground_state": {"method": "r²SCAN", "program": "our DFT code", "energy_above_hull_meV_per_atom": 46, "magnetic_order": "none"}, "run_times": {"this_property": ["Our DFT code, r²SCAN single point with Bader charges (12 atoms, 392 k-points): 58 s on 4 vCPUs (Intel Xeon)."]}}